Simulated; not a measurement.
{"material": "amorphous SiO₂/largely crystalline HfO₂ with an oxide layer of 75% Rb and 25% Ta", "family": "dipole layers between amorphous silica and largely crystalline hafnia", "design": {"dopant": "Ta", "codopant": "Rb", "share": 75}, "added_cations_1e14_per_cm2": {"Rb": 5.44, "Ta": 1.81}, "method": "Learned potentials made this structure. NEP89 quenched the two films, and PET-MAD relaxed them, and then, with every mass set to 25 u, melted the middle of the stack at 5000 K, held it at 3200 K for 4.5 ps, cooled it to 1400 K in 9 ps and then to 100 K, and relaxed it. r²SCAN at 500 eV (PAW, Γ point, dipole correction) then relaxed it for up to 12 steps, towards 0.12 eV/Å. Atoms tagged 0 stayed where the potentials put them, and those tagged 2 moved as one body. The undoped stacks' and crystalline oxides' values were calculated beforehand in the DFT code, with the same PAW files. A threshold shift is the vacuum step of a blank, which is the same stack with a layer of HfO₂, less this stack's.", "check_against_measurements": "This method missed its check: for six elements, differences between mean shifts were 0.32 V off, where 0.25 was allowed and predicting no change gives 0.44. That supports a large change's direction, and not its size. The other quantities are unchecked. No measured shift was compared for Rb.", "limits": "There is no silicon channel, gate metal or fixed charge, and the layer was put at the interface by hand. The potentials have no explicit long-range electrostatics. PET-MAD's energies favour large dipoles more than r²SCAN's do, so it probably exaggerates differences between layers. The slab's free faces can set its gap. The melt's height is fixed by an assumed volume for each oxide, which the added thickness mostly repeats.", "note": "This is one small glass. Its step scatters from glass to glass by 0.6 to 1.2 V, depending on the layer, so only the mean of many is a prediction. A state's shares are as the DFT code divides it among the atoms, and another division would give other shares.", "zero_of_the_shifts": "The blank only adds HfO₂ to HfO₂, which should shift nothing, yet its vacuum step lies 0.26 ± 0.05 V from that of the stack with no layer, for an unknown cause. So the zero of these shifts is unsure by about that much, and those from the blank were mostly more negative than the measured ones.", "threshold_shift_of_all_cells_V": {"mean": -1.514, "standard_error": 0.102, "cells": 122, "mean_from_the_stack_with_no_layer": -1.242}, "r2SCAN": {"vacuum_step_hafnia_less_silica_eV": 0.244, "slab_gap_eV": 3.216, "highest_filled_state_shares": {"O": 0.93, "Si": 0.04, "Hf": 0.01, "Rb": 0.01, "Ta": 0.01}, "lowest_empty_state_shares": {"O": 0.35, "Si": 0.02, "Hf": 0.0, "Rb": 0.0, "Ta": 0.62}, "threshold_shift_V": -1.829, "largest_force_left_eV_per_angstrom": 0.072, "dopants": {"Rb": {"effective_coordination_number": 5.07, "oxygen_bond_angstrom": 2.906, "share_of_its_oxygens_on_Si": 0.75, "share_of_its_oxygens_on_Hf": 0.36}, "Ta": {"effective_coordination_number": 4.56, "oxygen_bond_angstrom": 1.915, "share_of_its_oxygens_on_Si": 0.78, "share_of_its_oxygens_on_Hf": 0.0}}, "Si_O_Si_bridges": 40, "oxygens_on_one_Si": 16, "O_O_bonds": 0}, "structure_from_the_learned_potentials": {"cell_angstrom": [10.5, 10.5, 30.0], "elements": "O O Si O O O O Si O O O Si O O O Si O Si Si O O O O O O O Si O Si Si O O O Si O O Si O Si O Si O O O O Si O O Si O Si O O O O Si O O Si O O Si Si O O Si Si O Si Si O O O Hf O Hf O Hf Hf Hf Hf Hf O O O O O Hf O O O O O O O Hf O Hf O Hf O Hf O O Hf O Hf O Hf O O O Hf O O O O Hf O O O O O Hf O Hf Hf O O O Hf O Hf O O O O Hf O Hf O O O O O Rb Rb O O O O O O Ta Rb Rb Rb Ta Rb O", "tags": "0111011001111001111101001101100101010000011001100000110001111011000011011112221212222212111212112221222111221211112221221212112112111111222221211111111111111111", "positions_angstrom": [[8.967, 6.445, 8.47], [9.704, 6.423, 18.61], [2.476, 2.817, 11.76], [5.098, 6.744, 10.016], [9.405, 0.626, 8.356], [7.583, 7.501, 10.546], [6.738, 5.302, 11.576], [9.169, 3.607, 6.601], [5.308, 5.463, 5.642], [4.293, 5.822, 13.959], [9.551, 5.875, 15.955], [8.263, 4.815, 11.912], [1.306, 8.734, 11.881], [7.286, 8.563, 8.234], [1.901, 3.538, 7.883], [2.061, 9.811, 10.968], [9.206, 4.953, 10.584], [2.057, 4.38, 9.252], [9.866, 0.026, 9.81], [2.863, 9.159, 9.746], [4.008, 9.13, 7.723], [3.642, 4.721, 9.423], [6.119, 5.39, 8.075], [0.86, 5.498, 9.143], [0.464, 7.326, 13.83], [0.082, 8.136, 17.083], [3.455, 10.267, 8.718], [8.46, 1.278, 18.67], [1.782, 7.625, 12.933], [6.698, 5.622, 6.523], [3.082, 10.198, 5.561], [0.929, 0.155, 10.18], [2.336, 0.606, 7.894], [9.39, 7.061, 17.139], [7.866, 4.524, 6.176], [1.316, 1.83, 12.315], [9.377, 0.523, 6.729], [7.292, 7.122, 6.167], [1.704, 3.716, 6.28], [3.676, 7.601, 5.427], [1.979, 0.696, 6.3], [3.286, 0.074, 11.694], [5.583, 7.567, 12.423], [3.804, 6.419, 7.607], [4.608, 0.813, 9.241], [2.857, 5.204, 13.506], [8.274, 3.244, 12.243], [8.884, 2.026, 6.277], [8.414, 7.812, 9.144], [9.402, 3.874, 8.186], [4.685, 5.792, 8.798], [0.396, 0.261, 6.152], [3.887, 2.391, 11.122], [2.968, 3.708, 13.014], [2.661, 4.949, 5.717], [9.754, 5.168, 9.091], [0.123, 4.007, 5.919], [1.649, 3.591, 10.59], [8.709, 1.786, 17.076], [2.207, 6.154, 12.326], [9.223, 0.977, 10.959], [7.172, 8.71, 6.6], [6.238, 6.806, 11.153], [5.964, 0.66, 11.589], [8.358, 9.813, 6.231], [4.127, 9.036, 6.106], [3.829, 6.07, 6.024], [2.122, 2.226, 5.724], [4.665, 7.466, 13.814], [4.561, 0.908, 10.992], [5.762, 9.239, 5.934], [9.505, 8.918, 9.65], [9.082, 3.913, 19.182], [7.192, 2.98, 19.18], [2.229, 1.812, 18.813], [3.822, 9.304, 23.038], [0.32, 5.422, 24.518], [2.069, 1.467, 24.141], [3.811, 8.273, 19.408], [7.317, 4.06, 23.048], [5.597, 5.688, 20.399], [2.07, 6.719, 24.146], [9.06, 5.47, 22.566], [7.322, 7.868, 24.573], [9.058, 0.219, 22.555], [0.32, 7.865, 24.569], [3.823, 9.579, 20.927], [0.319, 4.056, 23.043], [7.211, 9.528, 20.847], [2.119, 9.544, 18.94], [7.262, 1.588, 20.744], [5.572, 8.189, 22.757], [5.477, 4.312, 18.901], [2.068, 5.469, 22.563], [0.356, 6.843, 20.721], [0.452, 8.229, 19.196], [7.317, 2.615, 24.571], [7.319, 9.306, 23.038], [9.066, 2.943, 22.754], [9.162, 5.508, 20.415], [9.069, 8.189, 22.754], [0.318, 9.305, 23.04], [7.314, 0.173, 24.512], [0.434, 4.295, 20.865], [7.152, 8.284, 19.01], [0.361, 9.592, 20.882], [9.065, 1.469, 24.14], [5.568, 2.943, 22.757], [2.013, 0.458, 20.399], [5.571, 5.472, 22.564], [3.79, 1.577, 20.813], [5.428, 7.994, 15.062], [0.478, 3.037, 18.974], [5.43, 1.794, 18.861], [3.821, 0.17, 24.511], [2.071, 2.94, 22.752], [0.32, 2.613, 24.564], [8.965, 0.282, 20.393], [5.567, 0.22, 22.553], [3.82, 7.864, 24.568], [7.248, 4.346, 20.885], [2.07, 8.19, 22.754], [7.452, 6.772, 20.288], [5.571, 6.719, 24.151], [5.495, 9.559, 18.878], [3.823, 2.979, 19.38], [5.567, 1.466, 24.141], [2.159, 4.321, 18.869], [3.82, 4.317, 20.917], [0.311, 0.172, 24.511], [5.569, 0.452, 20.447], [8.447, 0.601, 16.094], [2.072, 5.684, 20.456], [9.054, 9.155, 19.131], [3.848, 6.833, 20.82], [0.185, 1.532, 20.299], [7.316, 5.423, 24.528], [9.068, 6.72, 24.15], [3.816, 2.612, 24.57], [3.82, 4.056, 23.045], [2.066, 0.217, 22.558], [2.213, 7.057, 18.89], [3.819, 5.422, 24.52], [5.381, 7.062, 18.809], [7.568, 2.98, 17.123], [7.634, 9.602, 13.085], [3.528, 5.904, 16.815], [7.85, 7.556, 17.204], [10.39, 3.74, 13.693], [1.806, 5.279, 14.752], [10.258, 2.39, 17.208], [9.578, 0.912, 13.72], [3.145, 8.143, 13.665], [9.9, 2.113, 12.528], [5.813, 0.07, 16.193], [0.704, 10.47, 15.772], [6.792, 5.246, 15.644], [10.386, 5.513, 14.315], [7.088, 2.384, 9.692], [8.833, 5.745, 13.124]]}, "structure_after_r2SCAN": {"cell_angstrom": [10.5, 10.5, 30.0], "elements": "O O Si O O O O Si O O O Si O O O Si O Si Si O O O O O O O Si O Si Si O O O Si O O Si O Si O Si O O O O Si O O Si O Si O O O O Si O O Si O O Si Si O O Si Si O Si Si O O O Hf O Hf O Hf Hf Hf Hf Hf O O O O O Hf O O O O O O O Hf O Hf O Hf O Hf O O Hf O Hf O Hf O O O Hf O O O O Hf O O O O O Hf O Hf Hf O O O Hf O Hf O O O O Hf O Hf O O O O O Rb Rb O O O O O O Ta Rb Rb Rb Ta Rb O", "tags": "0111011001111001111101001101100101010000011001100000110001111011000011011112221212222212111212112221222111221211112221221212112112111111222221211111111111111111", "positions_angstrom": [[8.967, 6.445, 8.47], [9.566, 5.614, 18.757], [2.43, 2.771, 11.766], [5.098, 6.742, 10.014], [9.405, 0.626, 8.356], [7.577, 7.493, 10.536], [6.756, 5.264, 11.526], [9.169, 3.607, 6.601], [5.308, 5.463, 5.642], [4.283, 5.697, 14.001], [9.449, 5.445, 15.984], [8.272, 4.789, 11.902], [1.355, 8.666, 11.917], [7.286, 8.563, 8.234], [1.901, 3.538, 7.883], [2.071, 9.759, 10.987], [9.22, 4.918, 10.578], [2.052, 4.373, 9.261], [9.867, 0.002, 9.813], [2.865, 9.149, 9.736], [4.008, 9.13, 7.723], [3.638, 4.717, 9.415], [6.119, 5.39, 8.075], [0.86, 5.498, 9.143], [0.478, 7.267, 13.91], [-0.066, 7.493, 17.36], [3.455, 10.267, 8.718], [8.292, 0.44, 18.856], [1.792, 7.555, 12.992], [6.698, 5.622, 6.523], [3.082, 10.198, 5.561], [0.927, 0.094, 10.2], [2.336, 0.606, 7.894], [9.251, 6.406, 17.362], [7.866, 4.524, 6.176], [1.276, 1.764, 12.291], [9.377, 0.523, 6.729], [7.292, 7.122, 6.167], [1.704, 3.716, 6.28], [3.676, 7.601, 5.427], [1.979, 0.696, 6.3], [3.302, 0.028, 11.7], [5.568, 7.468, 12.446], [3.804, 6.419, 7.607], [4.608, 0.813, 9.241], [2.829, 5.124, 13.556], [8.267, 3.214, 12.236], [8.884, 2.026, 6.277], [8.414, 7.812, 9.144], [9.402, 3.874, 8.186], [4.685, 5.792, 8.798], [0.396, 0.261, 6.152], [3.837, 2.356, 11.116], [2.926, 3.63, 13.043], [2.661, 4.949, 5.717], [9.754, 5.168, 9.091], [0.123, 4.007, 5.919], [1.634, 3.58, 10.594], [8.567, 1.037, 17.294], [2.176, 6.075, 12.376], [9.216, 0.927, 10.972], [7.172, 8.71, 6.6], [6.245, 6.778, 11.154], [5.961, 0.678, 11.594], [8.358, 9.813, 6.231], [4.127, 9.036, 6.106], [3.829, 6.07, 6.024], [2.122, 2.226, 5.724], [4.691, 7.329, 13.866], [4.553, 0.894, 10.996], [5.762, 9.239, 5.934], [9.521, 8.9, 9.624], [8.929, 3.098, 19.446], [7.037, 2.16, 19.438], [2.073, 0.98, 19.085], [3.664, 8.467, 23.286], [0.162, 4.586, 24.766], [1.911, 0.63, 24.39], [3.659, 7.436, 19.663], [7.159, 3.223, 23.296], [5.441, 4.85, 20.646], [1.912, 5.882, 24.394], [8.902, 4.633, 22.815], [7.164, 7.03, 24.821], [8.9, -0.618, 22.803], [0.162, 7.028, 24.817], [3.671, 8.749, 21.176], [0.161, 3.22, 23.292], [7.038, 8.695, 21.094], [1.983, 8.718, 19.205], [7.126, 0.752, 20.978], [5.414, 7.352, 23.006], [5.312, 3.481, 19.145], [1.91, 4.632, 22.811], [0.178, 6.007, 20.939], [0.317, 7.431, 19.452], [7.159, 1.778, 24.819], [7.161, 8.469, 23.286], [8.908, 2.106, 23.003], [9.011, 4.705, 20.645], [8.911, 7.352, 23.002], [0.16, 8.468, 23.288], [7.156, -0.664, 24.761], [0.288, 3.465, 21.103], [6.984, 7.471, 19.278], [0.22, 8.763, 21.129], [8.907, 0.632, 24.389], [5.41, 2.106, 23.005], [1.862, -0.377, 20.662], [5.413, 4.634, 22.813], [3.635, 0.752, 21.086], [5.492, 7.872, 15.073], [0.325, 2.214, 19.247], [5.275, 0.964, 19.135], [3.663, -0.667, 24.759], [1.913, 2.103, 23.0], [0.162, 1.776, 24.812], [8.807, -0.535, 20.632], [5.409, -0.617, 22.801], [3.662, 7.027, 24.817], [7.076, 3.513, 21.126], [1.912, 7.353, 23.002], [7.303, 5.931, 20.513], [5.413, 5.882, 24.399], [5.333, 8.734, 19.132], [3.666, 2.139, 19.658], [5.409, 0.628, 24.389], [2.005, 3.49, 19.115], [3.662, 3.493, 21.165], [0.153, -0.665, 24.759], [5.41, -0.385, 20.711], [8.328, -0.052, 16.191], [1.914, 4.853, 20.708], [8.891, 8.319, 19.422], [3.694, 6.007, 21.07], [0.016, 0.693, 20.54], [7.158, 4.586, 24.777], [8.91, 5.883, 24.398], [3.658, 1.775, 24.819], [3.662, 3.219, 23.293], [1.908, -0.62, 22.806], [2.058, 6.221, 19.135], [3.661, 4.585, 24.768], [5.228, 6.221, 19.045], [7.404, 2.212, 17.38], [7.425, 9.65, 13.492], [3.237, 4.942, 17.072], [7.694, 6.835, 17.441], [10.412, 3.702, 13.644], [1.774, 5.193, 14.795], [10.114, 1.623, 17.456], [9.515, 0.931, 13.816], [3.174, 8.033, 13.706], [9.864, 2.054, 12.552], [5.635, -0.425, 16.632], [0.453, 9.8, 15.829], [6.663, 4.617, 16.002], [10.344, 5.429, 14.34], [7.091, 2.35, 9.697], [8.852, 5.719, 13.103]]}, "run_times": ["melt and quench of 2 cells with the learned potential PET-MAD, 64 runs (160 atoms): 2,483 to 6,581 s each on 4 vCPUs (AMD EPYC, Intel Xeon).", "r²SCAN relaxation, 122 runs (160 atoms): 119 to 1,539 s each on 16 vCPUs (AMD EPYC, Intel Xeon).", "HSE06 single point, 3 runs (160 atoms): 380 to 467 s each on 16 vCPUs (AMD EPYC)."]}